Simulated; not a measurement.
{"material": "amorphous Sb₁₄Si₁₀Te₆₁Se₁₅", "nominal_atomic_percent": {"Sb": 14.0, "Se": 15.0, "Si": 10.0, "Te": 61.0}, "how_its_cells_were_made": "A learned potential (a NEP) cooled 6 melts of about 100 atoms (starting temperature 1200 K) at 0.7 K/ps, under 0.3 GPa, and another, PET-MAD, annealed them. VASP, in r²SCAN+rVV10 without spin, then relaxed each glass's atoms and volume at 0 K. The melts were cooled under a load, which was chosen to bring six trial glasses near their measured densities. So fast a quench leaves more disorder than a real glass has, and the composition may really crystallise or unmix.", "cell": "Number 2 of 6. One cell's values scatter about the glass's.", "atoms_in_the_cell": {"Sb": 14, "Se": 15, "Si": 10, "Te": 61}, "structure": {"method": "A learned potential's quench, last relaxed in r²SCAN+rVV10 by our DFT code.", "cubic_cell_side_angstrom": 15.167, "positions_angstrom": {"Sb": [[10.32, 1.98, 2.4], [11.03, 13.52, 12.09], [5.36, 2.82, 6.99], [4.37, 9.92, 12.89], [7.71, 6.74, 2.41], [10.5, 1.93, 9.39], [12.08, 5.47, 13.81], [0.86, 4.16, 13.34], [3.68, 3.14, 10.72], [4.85, 5.22, 14.21], [0.04, 11.1, 14.35], [1.7, 1.02, 8.3], [12.33, 5.56, 7.27], [3.59, 14.96, 4.74]], "Se": [[0.09, 6.31, 14.71], [8.74, 1.62, 7.37], [10.61, 8.08, 4.45], [9.95, 11.08, 11.76], [1.15, 11.85, 4.65], [8.34, 0.77, 3.67], [13.05, 10.84, 2.87], [1.58, 8.93, 12.52], [12.17, 1.07, 12.06], [0.85, 9.41, 1.08], [13.29, 13.02, 5.98], [13.75, 9.3, 5.94], [13.49, 7.12, 2.69], [7.29, 13.4, 6.86], [10.0, 3.98, 13.15]], "Si": [[14.13, 11.26, 4.83], [0.38, 13.46, 6.13], [11.25, 2.15, 13.77], [1.6, 8.05, 14.59], [9.26, 14.63, 6.93], [12.7, 8.84, 3.95], [11.8, 9.89, 12.22], [11.5, 6.2, 3.43], [9.9, 14.52, 4.65], [8.39, 11.51, 6.15]], "Te": [[9.67, 12.07, 4.04], [1.12, 1.66, 11.06], [5.87, 10.93, 1.4], [0.5, 6.65, 5.59], [0.4, 15.03, 13.94], [2.95, 3.96, 7.88], [13.54, 4.46, 11.48], [4.86, 11.18, 4.26], [12.06, 0.09, 3.57], [7.38, 2.11, 10.76], [8.18, 5.24, 4.89], [4.14, 9.94, 8.51], [3.97, 7.66, 0.27], [12.84, 1.26, 7.86], [10.91, 13.67, 8.55], [0.87, 0.56, 5.1], [3.12, 9.0, 4.64], [10.26, 4.71, 8.95], [6.24, 13.57, 12.88], [8.29, 8.1, 14.43], [14.22, 3.67, 8.06], [10.13, 5.53, 1.45], [9.58, 0.61, 15.01], [10.0, 10.69, 7.95], [13.42, 6.99, 10.3], [2.23, 13.47, 12.37], [5.75, 5.93, 6.08], [13.0, 3.07, 0.19], [7.2, 10.68, 13.88], [10.97, 7.56, 11.59], [11.0, 13.33, 14.92], [2.95, 14.56, 1.97], [4.82, 11.9, 10.76], [7.07, 13.35, 2.14], [8.27, 14.14, 11.12], [1.38, 9.71, 8.55], [6.35, 4.6, 9.9], [11.75, 4.13, 4.82], [1.22, 13.26, 8.44], [2.71, 3.42, 0.52], [6.89, 9.55, 5.64], [14.08, 12.97, 11.84], [4.49, 6.83, 3.71], [3.38, 12.13, 14.55], [5.27, 7.93, 10.47], [4.07, 1.63, 13.34], [7.39, 9.56, 9.69], [4.48, 2.39, 4.25], [1.6, 4.13, 4.94], [8.66, 8.09, 7.67], [13.49, 10.61, 10.49], [6.74, 2.51, 13.42], [2.63, 5.62, 11.67], [1.07, 6.97, 8.34], [4.43, 0.3, 8.16], [12.44, 10.22, 14.63], [1.32, 5.12, 2.32], [14.94, 13.36, 0.92], [6.34, 4.49, 1.42], [5.4, 0.21, 1.05], [7.09, 6.4, 12.44]]}}, "density": {"method": "The volume that VASP's r²SCAN+rVV10 gave after the learned potential's quench.", "known_error": "It was about 4% under the measured density in 32 chalcogenide glasses and films.", "g_per_cm3": 5.21}, "thermal_conductivity": {"method": "Calculated by the harmonic theory of Allen and Feldman, in r²SCAN+rVV10 without spin, by our plane-wave PAW DFT code. That relaxed the cell's atoms again at its volume, to 0.003 eV/Å, and found its force constants by perturbation theory, at 300 eV and Γ. They were interpolated to 4×4×4 wavevectors. The long-ranged forces of the Born charges are left out in this cell, where the filled and empty levels at that k-point, which may be a defect's, lie within 0.5 eV, and the levels there are smeared by 0.05 eV. A mode's diffusivity sums its couplings to the others by the heat flux, and we gave that sum's delta function a Gaussian's standard deviation of 0.29 meV, which is four spacings of the lower half of the modes. The modes have Bose–Einstein statistics, and the structure is frozen at every temperature. Anharmonicity, the long free paths of sound waves, any electrons' heat and a film's interfaces are left out.", "known_error": "It usually reads low, and it failed its check on changes. For about 35 chalcogenide glasses and films at room temperature, it gave a median of about 0.75 of the measured value, and 0.6 to 1.15 for eight in ten. Most bulk selenides read about 0.7, as did Ge₂Sb₂Te₅, the best-measured film, while one laboratory's films and two Te-rich glasses mostly read high. It followed the changes among bulk Ge–Ga–Se glasses, but among like tellurides it did worse than assuming none. Other temperatures are unchecked, and many such glasses soften or crystallise below 600 K.", "at_300_k_w_per_m_k": 0.137, "along_x_y_and_z_at_300_k_w_per_m_k": [0.116, 0.158, 0.136], "by_temperature_w_per_m_k": {"100 K": 0.129, "150 K": 0.134, "200 K": 0.135, "250 K": 0.136, "300 K": 0.137, "400 K": 0.137, "500 K": 0.137, "600 K": 0.137}}, "run_times": ["r²SCAN+rVV10 relaxation, perturbation theory and Allen–Feldman sums in our DFT code (100 atoms): 3,579 s on 16 vCPUs (AMD EPYC)."]}